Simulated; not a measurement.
{"formula": "BaSrZn4", "space_group": "Immm", "property": "plasma frequency and Fermi velocity", "method": {"name": "r²SCAN", "program": "The DFT code and BoltzTraP2 26.3.1", "known_error": "In our tests on 28 metals, its plasma frequencies missed the measured ones by 13% in the median and were mostly too high, most of all in the magnets Fe and FeSn, at 1.7 and 2.6 times the measured."}, "notes": ["BoltzTraP2 interpolated the bands from 4508 irreducible k-points. The sums over the Fermi surface are at 300 K, without spin–orbit coupling. The plasma frequency is Drude's, unscreened. All electrons are taken to have one mean free path λ, which isn't calculated. Correlations that make electrons heavier are left out."], "values": {"plasma_frequency_eV": 4.34, "rms_fermi_velocity_1e5_m_per_s": 5.21, "resistivity_times_mean_free_path_1e-16_ohm_m2": 15.6, "lowest_plasma_frequency_eV": 3.4, "highest_plasma_frequency_eV": 5.11, "resistivity_times_mean_free_path_along_best_axis_1e-16_ohm_m2": 12.1, "resistivity_times_mean_free_path_along_worst_axis_1e-16_ohm_m2": 21.4}, "structure": {"cell": {"a": 4.556, "b": 7.831, "c": 8.962}, "sites": [["Ba", "2a", 0, 0, 0], ["Sr", "2c", 0.5, 0.5, 0], ["Zn", "8l", 0, 0.334, 0.2449]], "relaxed_in": "r²SCAN", "starting_structure": "a calculated one from the Alexandria database"}, "ground_state": {"method": "r²SCAN", "program": "dft", "energy_above_hull_meV_per_atom": 18, "magnetic_order": "none"}, "notes_on_the_results": {"notes": ["The plasma frequency is 5.11 eV along a, 4.35 along b and 3.40 along c, with a root mean square of 4.34. On their own k-mesh, these sums have 0.71 states per eV and atom at the Fermi level.", "The resistivity times λ is 12.1 × 10⁻¹⁶ Ω m² along a, 16.1 along b and 21.4 along c, with a harmonic mean of 15.6."]}, "run_times": {"this_property": ["r²SCAN single point with band energies (6 atoms, 288 k-points, bands at 89 k-points): 18 s on 4 vCPUs (AMD EPYC).", "r²SCAN single point with band energies, 11 runs (6 atoms, 288 k-points): from 10 s (bands at 530 k-points) to 30 s (bands at 1,503 k-points) on 16 vCPUs (AMD EPYC), summing to 2.7 min.", "BoltzTraP2, band interpolation and Boltzmann transport, 4 runs (6 atoms, 5 bands): from 6 s (231 irreducible k-points) to 27 s (1,619 irreducible k-points) on 4 vCPUs (AMD EPYC), summing to 50 s.", "BoltzTraP2, band interpolation and Boltzmann transport (6 atoms, 5 bands, 4,508 irreducible k-points): 64 s on 32 vCPUs (AMD EPYC).", "Together these used 82 vCPU-minutes."]}}